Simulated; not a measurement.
{"material": "amorphous Al₆₈Hf₁₉Si₁₃ oxide", "family": "amorphous high-κ oxides", "design": {"base": "Al", "second": "Hf", "second_percent": 19, "third": "Si", "third_percent": 13, "fourth": null, "fourth_percent": 0, "nitrogen": 0}, "nominal_atomic_percent": {"Al": 25.56, "Hf": 7.14, "O": 62.41, "Si": 4.89}, "method": "One cell of this glass, which learned potentials quenched from the melt and DFT then relaxed. One cell's values scatter about the glass's. Springs kept the hot anions from pairing. So fast a quench leaves more disorder than a real glass has, and the composition may really crystallise or unmix. VASP then calculated the cells in r²SCAN+rVV10 at one k-point, without spin. A cell counts as relaxed if no force is over 0.15 eV/Å. A learned potential proposes how the ions follow a strain or a field, and directions in which it slides are pinned. That can leave one cell's modulus a fifth too high. The moduli are Voigt's averages, an upper bound. Neighbours are counted within 1.32 times the cation's usual distance to its three nearest anions, and their means are over the cations. The mean bond length averages each kind of bond's median. The formation energy is from the elements' crystals and molecules, whose runs had their own cutoff and k-meshes, with no correction. The electrons' responses are plain r²SCAN's. The spectrum is of independent electrons on a finer mesh, with the empty bands raised by HSE06's shift. Tauc's line is fitted where α is 30,000 to 200,000 per cm, and no gap is given where it ends well below the cells' lowest transitions. The index is at 633 nm, from ε∞ in a finite field, with that spectrum's dispersion.", "check_against_measurements": {"summary": "Against measurements on dense films and bulk glasses of oxides and oxynitrides, this method's mean error, and its root-mean-square error in a change, were: density 1% low and 5% (45 cases); Young's modulus 18% low and 21% (29 cases); index 1% high and 3% (34 cases); dielectric constant κ 3% low and 37% (76 cases); Tauc gap 13% low and 23% (31 cases, and 1 with no value). Over amorphous materials of all sorts, they were 1% high and 2% for 50 bond lengths, and 1% high and 13% for 53 coordination numbers. No formation energy or thermal conductivity was compared.", "properties": {"density": {"bar": "met", "least_change_taken_as_resolved": "12%"}, "Young's modulus": {"bar": "missed, with an error in a change of 21% (23% among films), against a bar of 11% and 64% for predicting no change", "least_change_taken_as_resolved": "26%"}, "refractive index": {"bar": "missed, with an error in a change of 4.1% among films, against a bar of 3.5% and 19% for predicting no change", "least_change_taken_as_resolved": "7%"}, "dielectric constant κ": {"bar": "missed, with an error in a change of 37% (45% among films), against a bar of 15% and 90% for predicting no change", "least_change_taken_as_resolved": "57%"}, "Tauc gap": {"bar": "missed, with an error in a change of 23%, against a bar of 9% and 39% for predicting no change", "least_change_taken_as_resolved": "26%"}, "mean bond length": {"bar": "missed, with an error in a change of 2.7% among films, against a bar of 2% and 22% for predicting no change", "least_change_taken_as_resolved": "4%"}, "mean coordination number": {"bar": "missed, with an error in a change of 13% (15% among films), against a bar of 10% and 69% for predicting no change", "least_change_taken_as_resolved": "17%"}}}, "atoms_in_the_cell": {"Al": 26, "Hf": 7, "O": 63, "Si": 5}, "density_g_per_cm3": 4.152, "youngs_modulus_gpa": 114.366, "mean_coordination": 4.5, "mean_bond_length_angstrom": 1.842, "formation_energy_ev_per_atom": -3.242, "static_dielectric_constant": 8.631, "refractive_index": 1.701, "tauc_gap_ev": 5.944, "bulk_modulus_gpa": 99.262, "shear_modulus_gpa": 43.719, "electronic_dielectric_constant": 2.842, "hse06_gap_between_levels_at_gamma_ev": 5.308, "failures": [], "structure_from_the_learned_potential": {"cubic_cell_side_angstrom": 10.76, "positions_angstrom": {"Al": [[10.235, 0.16, 8.893], [5.394, 10.206, 1.208], [1.545, 2.095, 10.159], [1.922, 9.482, 4.157], [6.601, 4.707, 6.158], [6.185, 1.866, 6.42], [9.848, 0.127, 3.58], [9.299, 1.342, 6.275], [4.909, 8.865, 3.96], [6.163, 6.376, 0.815], [8.716, 7.133, 5.67], [10.38, 9.168, 6.277], [0.79, 0.259, 1.326], [6.925, 3.271, 0.562], [8.271, 8.278, 2.524], [6.952, 0.188, 3.933], [9.287, 2.831, 9.322], [3.874, 1.094, 4.427], [1.005, 6.704, 4.764], [2.816, 9.423, 10.281], [7.047, 9.67, 6.518], [6.481, 4.225, 8.981], [0.643, 7.859, 1.058], [2.097, 6.484, 10.243], [10.693, 3.702, 4.257], [1.781, 10.201, 7.441]], "Hf": [[9.596, 5.907, 9.566], [4.696, 1.094, 9.397], [8.134, 0.391, 0.841], [4.891, 7.417, 8.531], [9.275, 5.787, 2.474], [7.442, 8.879, 9.728], [3.166, 6.099, 2.736]], "O": [[10.532, 7.436, 5.769], [0.064, 5.432, 8.047], [6.262, 8.917, 7.951], [5.614, 5.668, 8.421], [9.107, 3.889, 3.465], [3.531, 1.809, 2.908], [2.679, 4.24, 2.313], [0.976, 2.647, 3.449], [1.435, 9.411, 0.703], [4.377, 7.231, 4.249], [2.645, 1.727, 5.507], [2.509, 5.789, 5.059], [0.151, 5.424, 3.913], [5.182, 0.953, 7.539], [5.01, 5.145, 5.64], [8.565, 8.775, 6.418], [7.842, 5.861, 6.366], [8.372, 1.483, 3.948], [3.594, 10.068, 4.207], [9.714, 5.171, 0.682], [0.446, 7.155, 10.168], [5.883, 2.693, 9.969], [10.058, 0.007, 5.4], [8.397, 4.266, 8.947], [5.327, 8.891, 2.302], [2.343, 5.039, 9.365], [8.809, 10.412, 9.746], [0.115, 9.601, 7.947], [5.596, 1.263, 4.783], [2.992, 10.076, 8.662], [4.709, 6.07, 1.669], [3.908, 10.534, 0.316], [1.664, 1.903, 1.167], [7.601, 0.675, 6.377], [0.364, 3.283, 9.445], [3.848, 7.325, 6.837], [6.292, 10.661, 10.435], [7.578, 6.692, 1.788], [10.02, 7.706, 2.059], [6.411, 3.385, 7.367], [10.624, 2.648, 5.769], [8.528, 7.412, 9.138], [8.398, 9.831, 3.432], [1.994, 6.705, 1.24], [9.863, 0.604, 1.8], [8.459, 7.134, 3.956], [0.51, 0.674, 10.201], [1.825, 3.646, 7.149], [6.242, 9.513, 4.937], [7.091, 3.38, 5.043], [7.945, 9.119, 0.965], [1.764, 7.811, 3.603], [3.085, 2.165, 9.479], [9.442, 1.582, 8.064], [0.846, 10.467, 3.155], [5.93, 7.677, 10.366], [1.492, 9.446, 5.871], [6.517, 0.502, 2.169], [6.94, 3.202, 2.287], [6.685, 4.901, 10.743], [1.167, 1.097, 7.504], [8.398, 2.304, 0.028], [3.255, 7.733, 9.814]], "Si": [[2.279, 2.705, 2.504], [1.209, 4.395, 8.433], [3.97, 6.333, 5.582], [1.457, 2.248, 6.423], [7.751, 2.993, 3.641]]}}, "structure_relaxed_by_dft": {"cubic_cell_side_angstrom": 10.742, "positions_angstrom": {"Al": [[10.23, 0.161, 8.883], [5.376, 10.194, 1.196], [1.552, 2.098, 10.151], [1.926, 9.467, 4.145], [6.583, 4.697, 6.181], [6.186, 1.874, 6.396], [9.834, 0.142, 3.571], [9.292, 1.34, 6.282], [4.909, 8.84, 3.951], [6.148, 6.374, 0.809], [8.701, 7.126, 5.667], [10.362, 9.155, 6.27], [0.796, 0.259, 1.322], [6.903, 3.27, 0.579], [8.259, 8.259, 2.515], [6.939, 0.185, 3.906], [9.271, 2.827, 9.321], [3.877, 1.079, 4.421], [1.003, 6.695, 4.757], [2.81, 9.408, 10.258], [7.029, 9.669, 6.506], [6.463, 4.22, 8.978], [0.634, 7.842, 1.048], [2.098, 6.468, 10.223], [10.669, 3.704, 4.266], [1.789, 10.176, 7.423]], "Hf": [[9.584, 5.888, 9.539], [4.696, 1.087, 9.368], [8.124, 0.385, 0.844], [4.882, 7.413, 8.517], [9.248, 5.771, 2.478], [7.429, 8.874, 9.7], [3.152, 6.098, 2.732]], "O": [[10.512, 7.431, 5.755], [0.062, 5.417, 8.005], [6.242, 8.902, 7.928], [5.617, 5.666, 8.388], [9.079, 3.892, 3.493], [3.526, 1.806, 2.912], [2.666, 4.238, 2.314], [0.966, 2.644, 3.457], [1.432, 9.393, 0.699], [4.377, 7.21, 4.245], [2.646, 1.698, 5.5], [2.499, 5.769, 5.047], [0.152, 5.42, 3.903], [5.186, 0.938, 7.506], [4.999, 5.121, 5.627], [8.547, 8.769, 6.416], [7.836, 5.842, 6.352], [8.353, 1.477, 3.929], [3.598, 10.043, 4.196], [9.694, 5.157, 0.68], [0.444, 7.137, 10.138], [5.872, 2.684, 9.966], [10.037, 0.008, 5.389], [8.379, 4.256, 8.928], [5.326, 8.881, 2.295], [2.343, 5.029, 9.34], [8.797, 10.402, 9.731], [0.122, 9.58, 7.938], [5.599, 1.255, 4.759], [3.008, 10.057, 8.637], [4.687, 6.069, 1.649], [3.891, 10.527, 0.312], [1.663, 1.903, 1.173], [7.598, 0.681, 6.369], [0.368, 3.279, 9.427], [3.828, 7.306, 6.828], [6.276, 10.641, 10.404], [7.554, 6.68, 1.79], [10.0, 7.691, 2.053], [6.384, 3.373, 7.376], [10.601, 2.638, 5.77], [8.504, 7.389, 9.123], [8.387, 9.825, 3.398], [1.982, 6.691, 1.235], [9.856, 0.614, 1.792], [8.448, 7.131, 3.953], [0.518, 0.677, 10.191], [1.832, 3.634, 7.123], [6.24, 9.495, 4.921], [7.073, 3.352, 5.072], [7.933, 9.096, 0.953], [1.773, 7.797, 3.598], [3.087, 2.165, 9.458], [9.428, 1.579, 8.063], [0.848, 10.447, 3.149], [5.917, 7.675, 10.346], [1.493, 9.43, 5.856], [6.494, 0.511, 2.149], [6.906, 3.223, 2.309], [6.667, 4.897, 10.726], [1.161, 1.084, 7.496], [8.381, 2.307, 0.048], [3.248, 7.722, 9.796]], "Si": [[2.271, 2.701, 2.508], [1.21, 4.384, 8.404], [3.959, 6.31, 5.575], [1.457, 2.231, 6.411], [7.727, 2.99, 3.654]]}}, "run_times": ["melt and quench on the learned potential PET-MAD-S 1.6 (with VASP's single points, to correct its pressure), 6 runs (101 to 104 atoms): 3,765 to 6,571 s each on 4 vCPUs (AMD EPYC, Intel Xeon).", "r²SCAN+rVV10 relaxation in VASP, 6 runs (101 to 104 atoms): 248 to 556 s each on 16 vCPUs (AMD EPYC).", "r²SCAN response to a field in VASP, 4 runs (101 to 104 atoms): 737 to 932 s each on 16 vCPUs (AMD EPYC, Intel Xeon).", "r²SCAN+rVV10 force constants in VASP, 4 runs (101 to 104 atoms): 593 to 834 s each on 16 vCPUs (AMD EPYC).", "r²SCAN+rVV10 elastic constants in VASP, 6 runs (101 to 104 atoms): 801 to 1,403 s each on 16 vCPUs (AMD EPYC).", "HSE06 levels in VASP, 4 runs (101 to 104 atoms): 109 to 157 s each on 16 vCPUs (AMD EPYC).", "r²SCAN optical spectrum in VASP, 4 runs (101 to 104 atoms): 415 to 581 s each on 16 vCPUs (AMD EPYC)."]}